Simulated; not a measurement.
{"formula": "PaUO5", "space_group": "C2/c", "property": "relaxed structure and formation energy", "method": {"name": "r²SCAN", "program": "dft", "known_error": "On compounds of Pa to Cm in our tests, with or without rVV10, it missed over 50 measured formation enthalpies by 0.07 to 0.08 eV per atom and 147 volumes by 2.2% on average. Its competing phases and elements may have used any of our builds. Put on one zero, their energies agreed within 0.13 meV per atom in nine of ten, but about one magnetic run in fifty ended in another state."}, "notes": ["A learned potential took the relaxation's first steps, and DFT finished it. No distortion of lower symmetry was looked for, except any that an order of spins or orbitals brings, so the crystal may be unstable against one.", "The values with spin–orbit coupling rest on a further run, with no atom moved and the spins started along c. All the others leave it out. With Pa to Cm we haven't tested the coupling's effect on the formation energy against measurement, and it can differ much between functionals and between programs.", "The hull is built from a list of measured and predicted phases of these elements, in the same method. Most of those were relaxed by a learned potential and then loosely by DFT, which in a few left the potential's cell as it was.", "In our tests the cohesive energies of Th to Cm missed by up to 1 eV per atom.", "A label such as O1 counts that element's sites, in the structure's order.", "The formation energy is relative to tetragonal Pa, α-U and O₂ molecules.", "Our list of phases has no other structure of this formula, so none was compared.", "Few compounds of Pa have been made, so a missing competing phase is likelier than usual.", "A partly filled 5f shell has several states in r²SCAN, and a calculation can end in one that is up to 0.1 eV per atom above the lowest, with another gap and another ranking of the magnetic orders.", "The moments on uranium are the spins alone, without the orbital moment, which opposes the spin and is usually as large or larger. The real moments on uranium, and their order, may be quite different, or they may vanish.", "Protactinium and uranium have no stable isotopes, so this crystal is radioactive.", "With spin–orbit coupling a gap in r²SCAN is usually too narrow, so it needn't be nearer the real one than the gap without.", "r²SCAN can choose the wrong magnetic order, or give one to a crystal that really has none."], "structure": {"cell": {"a": 9.25, "b": 6.777, "c": 7.999, "beta": 115.33}, "sites": [["Pa", "4e", 0, 0.465, 0.25], ["U", "4a", 0, 0, 0], ["O", "4e", 0, 0.1133, 0.25], ["O", "8f", 0.0085, 0.3054, 0.9615], ["O", "8f", 0.2399, 0.4738, 0.3653]], "relaxed_in": "r²SCAN", "before_relaxation": {"source": "a calculated one from the Alexandria database", "space_group": "C2/c", "cell": {"a": 9.299, "b": 6.809, "c": 8.033, "beta": 115.35}, "sites": [["Pa", "4e", 0, 0.4653, 0.25], ["U", "4a", 0, 0, 0], ["O", "4e", 0, 0.1145, 0.25], ["O", "8f", 0.0082, 0.3056, 0.9603], ["O", "8f", 0.2409, 0.4749, 0.3662]]}}, "values": {"formation_energy_eV_per_atom": -3.675, "energy_above_hull_meV_per_atom": 11, "cohesive_energy_eV_per_atom": 7.4, "band_gap_eV": 1.37, "gap_is_direct": true, "least_direct_gap_eV": 1.37, "density_g_per_cm3": 8.05, "volume_Å3_per_atom": 16.19, "magnetic_order": "antiferromagnetic", "kind_of_order_is_decided_in_this_method": true, "net_moment_μB_per_formula_unit": 0.0, "formation_energy_with_spin_orbit_eV_per_atom": -3.708, "band_gap_with_spin_orbit_eV": 1.08, "dimensions_of_bonding": 3, "is_polar": false, "nearest_neighbours_Å": {"Pa–O": 2.01, "U–O": 2.1}, "neighbours": {"Pa": "7 O (2 at 2.01 and 5 at 2.28 to 2.58 Å, the nearest two 177° apart) [distorted PaO₇ pentagonal bipyramid]", "U": "6 O (2 at 2.10, 2 at 2.14 and 2 at 2.18 Å) [UO₆ octahedron, angles 78 to 102°]", "O1": "2 U at 2.14 Å (138° apart) and 1 Pa at 2.38 Å", "O2": "1 U at 2.10 Å and 2 Pa at 2.28 and 2.58 Å", "O3": "1 Pa at 2.01 Å and 1 U at 2.18 Å"}, "shortest_distances_of_other_pairs_Å": {"Pa–U": 3.73, "U–U": 4.0}, "lowest_mixture_of_other_formulas": [{"formula": "Pa2O5", "space_group": "R-3m", "share_of_atoms": 0.5, "formation_energy_eV_per_atom": -3.848, "structure_is_from": "our own calculations"}, {"formula": "U2O5", "space_group": "C2/c", "share_of_atoms": 0.5, "formation_energy_eV_per_atom": -3.525, "structure_is_by_analogy": true}], "energy_above_that_mixture_meV_per_atom": 11}, "notes_on_the_results": {"notes": ["The lowest orders that were compared lie within 1 meV per magnetic atom of each other, so in this method the crystal would order only below about 10 K, if at all, unless other pairs of spins couple more strongly.", "Through its 7 O, Pa shares edges with 2 Pa and 2 U, and corners with 4 U. Through its 6 O, U shares edges with 2 Pa, and corners with 4 Pa and 2 U (U–O–U 138°).", "The relaxed crystal is itself among the listed phases, one from Alexandria.", "Its gap is called direct or indirect in the zone of the magnetic cell, which is twice as large as the crystal's primitive cell and folds its bands. r²SCAN puts the filled 5f levels of uranium too high and the empty ones too low, so the real gap may be much wider than r²SCAN's, as it was by 1.5 to 2 eV in our tests of three dioxides."]}, "run_times": {"relaxation_and_ground_state": ["The learned potential PET-OMat, first guess at the structure, which DFT may not use (14 atoms): 7 s on 4 vCPUs (AMD EPYC).", "r²SCAN single point, 10 runs: from 11 s (14 atoms, 32 k-points, light settings) to 44 s (28 atoms, 18 k-points, spin-polarised, light settings) on 4 vCPUs (Intel Xeon), summing to 4.0 min.", "r²SCAN single point, 6 runs (spin-polarised): from 11 s (28 atoms, 21 k-points, light settings) to 29 s (14 atoms, 192 k-points) on 16 vCPUs, summing to 2.1 min.", "r²SCAN relaxation (14 atoms, 48 k-points, spin-polarised, 9 steps): 95 s on 16 vCPUs (Intel Xeon).", "r²SCAN single point with band energies, 4 runs (28 atoms, spin-polarised): from 11 s (18 k-points, bands at 14 k-points) to 2.3 min (96 k-points, bands at 98 k-points) on 16 vCPUs, summing to 4.8 min.", "r²SCAN+SOC single point with band energies, 2 runs (28 atoms, 18 k-points): 32 s (bands at 14 k-points) and 91 s (with a search for the band edges over many further k-points) on 16 vCPUs.", "Together these used 3.1 vCPU-hours."]}}